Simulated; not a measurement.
{"formula": "BPSe4", "space_group": "I-4", "property": "second-order optical susceptibility", "method": {"name": "r²SCAN perturbation theory to third order, for the electrons at low frequency with the ions held", "program": "The DFT code, with our own scripts for the figures over directions", "known_error": "In our tests on 17 crystals with gaps over 1.5 eV in r²SCAN, a main entry was typically 15% from the one measured with infrared light and at worst 3 times it, in NaNO₂, and small entries were far rougher."}, "notes": ["The response has local fields but no excitons, and keeps r²SCAN's own gap, which is about 1.5 eV on its k-mesh, though a mesh can miss the band edges.", "d is half of χ⁽²⁾, in Voigt's notation with x, y and z along a, b and c. Symmetry, and Kleinman's at low frequency, gives the entries that aren't listed, and all change sign in the inverted crystal.", "A powder's d is Kurtz and Perry's root mean square over orientations, which ignores phase matching. The largest d is a size, without its sign.", "The remaining notes are on the crystal's structure and ground state.", "The gap in r²SCAN is typically 20 to 30% too narrow, by our tests."], "structure": {"cell": {"a": 5.707, "c": 8.546}, "sites": [["B", "2a", 0, 0, 0], ["P", "2c", 0, 0.5, 0.25], ["Se", "8g", 0.2113, 0.234, 0.1181]], "relaxed_in": "r²SCAN", "starting_structure": "a calculated one from the Open Quantum Materials Database"}, "values": {"powder_d_pm_per_V": 41.6, "largest_d_with_pump_and_harmonic_polarised_alike_pm_per_V": 56.8, "light_polarised_for_that_d": "at θ = 55° from z and φ = 32° from x", "d_pm_per_V": {"d14": 44.2, "d31": 21.5}, "refractive_indices_for_light_polarised": {"across c": 2.652, "along c": 2.643}, "miller_ratio_pm_per_V": 0.191}, "ground_state": {"method": "r²SCAN", "program": "dft", "energy_above_hull_meV_per_atom": 22, "magnetic_order": "none"}, "notes_on_the_results": {"notes": ["Miller's ratio is the powder's d over the cube of the mean linear susceptibility. The run bounds its own numerical error at 0.02 pm/V in an entry of d."]}, "run_times": {"this_property": ["r²SCAN DFPT Raman tensors and χ⁽²⁾ with their ground state (6 atoms, 4×4×4 k-mesh, 7×7×7 k-mesh for the density and further k-points of its own for the field's response): 27 s on 16 vCPUs (AMD EPYC)."]}}